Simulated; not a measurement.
{"formula": "Mg6HfO8", "space_group": "Fm-3m", "property": "lattice thermal conductivity", "of": {"temperature_K": 600}, "method": {"name": "the phonons' Boltzmann equation with three-phonon, four-phonon and isotope scattering, and wave-like tunnelling between branches, on forces from r²SCAN", "program": "The DFT code, phono3py 4.13 and FourPhonon 1.3, with our own scripts for the force constants", "known_error": "In our test of r²SCAN near 300 K on 7 crystals with such strongly damped phonons, it was typically a factor of 1.4 from the measured value, and mostly too low."}, "notes": ["The crystal is taken as perfectly ordered, and any mixing of its elements on one kind of site, as in a solid solution, would usually lower the conductivity, and greatly if their masses differ widely.", "The conductivity is a mean over directions, for the perfect lattice as it is at 0 K, whether or not that survives to this temperature.", "The force constants were fitted to the forces in 42 randomly displaced supercells, with Born charges found by perturbation theory with r²SCAN.", "The strongest bonds set the cubic forces' share, which says little of a loosely held atom.", "The carriers' medians are weighted by the heat that each mode carries, and that of the free path needn't be the product of the other two. These medians follow whichever modes still carry the heat, so more scattering can raise them.", "Branches are counted from the lowest at each wavevector.", "The phonons' mesh has 729 wavevectors, and a listed mode's share of the heat is that of all its equivalent wavevectors together. The modes nearest Γ also stand for the longer waves that the mesh misses, so their shares, and those of the lowest frequencies, depend on the mesh.", "Tunnelling between branches is in the conductivity, and is left out of the shares of the heat and of the medians.", "An element's sites are numbered in the order in which the structure lists them.", "Wavevectors q are in the reciprocal axes of the conventional cell.", "The values leave out spin–orbit coupling.", "The remaining notes are on the crystal's structure and ground state.", "The gap in r²SCAN is typically 20 to 30% too narrow, by our tests."], "caution": "Some of these results are doubtful; see the notes after them.", "values": {"conductivity_W_per_m_K": 4.2, "isotopically_pure_conductivity_W_per_m_K": 4.2, "conductivity_in_100_nm_grains_W_per_m_K": 3.3, "frequency_below_which_heat_is_carried_in_100_nm_grains_cm-1": {"50%": 99, "90%": 294}, "percent_of_heat_by_the_lowest_three_branches_in_100_nm_grains": 76, "lattice_thermal_diffusivity_mm2_per_s": 1.1, "isochoric_heat_capacity_MJ_per_m3_K": 3.68, "heat_carriers": {"median_free_path_nm": 21, "median_speed_km_per_s": 4.1, "median_lifetime_ps": 3.9, "percent_of_heat_capacity_that_carries_half_the_heat": 0.52}, "frequency_below_which_heat_is_carried_cm-1": {"50%": 88, "90%": 258}, "percent_of_heat_by_frequency_cm-1": {"0 to 50": 15, "50 to 100": 42, "100 to 150": 24, "150 to 200": 3, "200 to 250": 4, "250 to 300": 3, "300 to 350": 2, "350 to 400": 2, "over 400": 4}, "percent_of_heat_by_branch": {"1": 18, "2": 33, "3": 30, "4": 0, "5": 0, "6": 1, "7 to 45": 17}, "modes_that_carry_the_most_heat": [{"branch": 3, "at": "q = (1/9, 1/9, 1/9)", "equivalent_wavevectors": 8, "frequency_cm-1": 59, "speed_km_per_s": 7.5, "lifetime_ps": 14, "percent_of_heat": 12.6}, {"branch": 2, "at": "q = (2/9, 2/9, 0)", "equivalent_wavevectors": 12, "frequency_cm-1": 61, "speed_km_per_s": 4.7, "lifetime_ps": 14, "percent_of_heat": 5.4}, {"branch": 2, "at": "q = (2/9, 0, 0)", "equivalent_wavevectors": 6, "frequency_cm-1": 43, "speed_km_per_s": 4.8, "lifetime_ps": 22, "percent_of_heat": 5.3}, {"branch": 1, "at": "q = (2/9, 0, 0)", "equivalent_wavevectors": 6, "frequency_cm-1": 43, "speed_km_per_s": 4.8, "lifetime_ps": 22, "percent_of_heat": 5.3}, {"branch": 3, "at": "q = (1/3, 1/9, 1/9)", "equivalent_wavevectors": 24, "frequency_cm-1": 100, "speed_km_per_s": 5.8, "lifetime_ps": 3.9, "percent_of_heat": 4.3}, {"branch": 3, "at": "q = (2/9, 2/9, 0)", "equivalent_wavevectors": 12, "frequency_cm-1": 89, "speed_km_per_s": 6.2, "lifetime_ps": 4.6, "percent_of_heat": 3.2}, {"branch": 2, "at": "q = (1/3, 1/9, 1/9)", "equivalent_wavevectors": 24, "frequency_cm-1": 66, "speed_km_per_s": 4.0, "lifetime_ps": 5.9, "percent_of_heat": 3.1}, {"branch": 2, "at": "q = (4/9, 2/9, 0)", "equivalent_wavevectors": 24, "frequency_cm-1": 90, "speed_km_per_s": 3.8, "lifetime_ps": 6.5, "percent_of_heat": 2.7}], "heat_capacity_weighted_anharmonic_linewidth_percent_of_frequency": 5.7, "cubic_forces_at_classical_thermal_displacements_percent_of_harmonic": 20, "four_phonon_percent_of_heat_carrying_phonons_scattering": 10, "tunnelling_percent_of_conductivity": 18}, "structure": {"cell": {"a": 8.563}, "sites": [["Mg", "24d", 0, 0.25, 0.25], ["Hf", "4a", 0, 0, 0], ["O", "8c", 0.25, 0.25, 0.25], ["O", "24e", 0.2393, 0, 0]], "relaxed_in": "r²SCAN", "starting_structure": "a guess, made by putting other elements into a structure that a learned potential had relaxed, and scaling its cell"}, "ground_state": {"method": "r²SCAN", "program": "dft", "energy_above_hull_meV_per_atom": 120, "magnetic_order": "none"}, "notes_on_the_results": {"notes": ["The conductivity would be 10% higher without four-phonon scattering, and unchanged in the relaxation-time approximation.", "Our own correction for the longest sound waves, which phono3py's mesh samples poorly, gives 12% of the conductivity.", "The grains' walls are taken to scatter every phonon. The conductivity in grains includes 0.76 W/(m K) of tunnelling, which was calculated again with the walls' scattering added to the modes' widths.", "Tunnelling isn't calculated again for the mean values without four-phonon scattering and with one isotope of each element, but is held at 0.76 W/(m K).", "By the fitted force constants, the lowest optical mode at Γ is 155 cm⁻¹, with 48% of its kinetic energy on Hf, 39% on Mg and 13% on O; and the lowest mode of the waves that double the cell, at L, is 96 cm⁻¹, moving the atoms mostly across the wavevector, with 68% of its kinetic energy on Hf, 17% on Mg and 15% on O (13% on O2). A mode can be low because its atoms are heavy, so these shares needn't show which atom is held most loosely.", "At 600 K its phonons are strongly damped. Heat then also shifts their frequencies, which is left out, and can change the value by a third or more.", "A separate calculation of its harmonic spectrum, by frozen waves, found no imaginary mode at its own wavevectors."]}, "run_times": {"this_property": ["Drawing of randomly displaced supercells: 1 s on 4 vCPUs (AMD EPYC).", "r²SCAN single point, 28 runs: from 13 s (45 atoms, 4 k-points) to 27 s (45 atoms, 12 k-points) on 4 vCPUs (AMD EPYC), summing to 9.7 min.", "r²SCAN single point, 18 runs: from 8 s (60 atoms, 2×2×2 k-mesh) to 16 s (75 atoms, 12 k-points) on 16 vCPUs (AMD EPYC), summing to 3.3 min.", "r²SCAN DFPT permittivity and Born charges with their ground state (15 atoms, 4×4×4 k-mesh, further k-points of its own for the field's response): 17 s on 4 vCPUs (AMD EPYC).", "phono3py and FourPhonon, phonon Boltzmann transport with three-phonon scattering and randomly sampled four-phonon processes, after a fit of force constants to given forces (15 atoms, 729 three-phonon q-points): 1.9 min on 16 vCPUs (AMD EPYC).", "Together these used 2.1 vCPU-hours."]}}